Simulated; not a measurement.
{"formula": "HgP2", "space_group": "P6_3/mmc", "property": "relaxed structure and formation energy", "method": {"name": "r²SCAN+rVV10", "program": "our DFT code", "known_error": "On layered crystals in our tests, it missed measured formation enthalpies by 0.08 eV per atom and volumes by 1.9% on average. Its competing phases and elements may have used one too. Put on one zero, their energies agreed within 0.13 meV per atom in nine of ten, but about one magnetic run in fifty ended in another state."}, "notes": ["A learned potential took the relaxation's first steps, and DFT finished it. No distortion of lower symmetry was looked for, except any that an order of spins or orbitals brings, so the crystal may be unstable against one.", "The values with spin–orbit coupling rest on a further run, with no atom moved. All the others leave it out. In our tests on six compounds, our DFT code and VASP differed by 0.01 eV per atom on average in the coupling's effect on the formation energy.", "The hull is built from a list of measured and predicted phases of these elements, in the same method. Most of those were relaxed by a learned potential and then loosely by DFT, which in a few left the potential's cell as it was."], "caution": "Some of these results are doubtful; see the notes after them.", "structure": {"cell": {"a": 3.264, "c": 14.633}, "sites": [["Hg", "2b", 0, 0, 0.25], ["P", "4f", "1/3", "2/3", 0.042]], "relaxed_in": "r²SCAN+rVV10", "before_relaxation": {"source": "a calculated one from the Alexandria database", "space_group": "P6_3/mmc", "cell": {"a": 3.291, "c": 15.435}, "sites": [["Hg", "2b", 0, 0, 0.25], ["P", "4f", "1/3", "2/3", 0.04]]}}, "values": {"formation_energy_eV_per_atom": 0.038, "energy_above_hull_meV_per_atom": 38, "cohesive_energy_eV_per_atom": 2.57, "band_gap_eV": 0.38, "gap_is_direct": false, "least_direct_gap_eV": 0.47, "density_g_per_cm3": 6.46, "volume_Å3_per_atom": 22.5, "magnetic_order": "none", "formation_energy_with_spin_orbit_eV_per_atom": 0.054, "band_gap_with_spin_orbit_eV": 0.35, "least_direct_gap_with_spin_orbit_eV": 0.45, "dimensions_of_bonding": 2, "is_polar": false, "nearest_neighbours_Å": {"P–P": 2.25, "Hg–Hg": 3.26}, "neighbours": {"Hg": "6 Hg at 3.26 Å", "P": "3 P at 2.25 Å"}, "lowest_mixture_of_other_formulas": [{"formula": "P", "share_of_atoms": 0.667}, {"formula": "Hg", "share_of_atoms": 0.333}], "energy_above_that_mixture_meV_per_atom": 38}, "notes_on_the_results": {"notes": ["With a gap as narrow as this crystal's, r²SCAN+rVV10 can put the wrong valley lowest, as it does in Ge.", "The strongest bonds, judged by their lengths, form layers, and the shortest contact between those is Hg–P at 3.58 Å.", "The formation energy is relative to solid Hg and black P (measured enthalpies start from red P or else from white P, which lies higher).", "Another structure of this formula, one built by analogy with a form of CdP₂, in space group Pna2_1, lies 34 meV per atom below the crystal. That structure has a formation energy of 0.003 eV per atom and 22.7 Å³ per atom, and is listed with 12 atoms in its primitive cell. On its own mesh of k-points, that structure's gap is 1.5 eV in r²SCAN+rVV10.", "The relaxed crystal is itself among the listed phases, one from Alexandria.", "No moments survive from a start with parallel spins.", "The band gap is indirect, from K to a point near k = (0.35, 0, 0). The least direct gap lies at K. Here k is in the reciprocal axes of the conventional cell.", "In r²SCAN+rVV10, a gap as narrow as this crystal's is often half the real one, or less."]}, "run_times": {"relaxation_and_ground_state": ["The learned potential PET-MAD, first guess at the structure, which DFT may not use (6 atoms): 11 s on 4 vCPUs (Intel Xeon).", "Our DFT code, r²SCAN+rVV10 single point, 5 runs (6 atoms): from 3 s (128 k-points, light settings) to 10 s (98 k-points, spin-polarised) on 4 vCPUs, summing to 33 s.", "Our DFT code, r²SCAN+rVV10 relaxation, 2 runs (6 atoms): 7 s (432 k-points, 5 steps) and 14 s (162 k-points, 7 steps) on 4 vCPUs (AMD EPYC).", "Our DFT code, r²SCAN+rVV10 single point with band energies, 3 runs (6 atoms, 300 k-points): from 5 s (bands at 98 k-points) to 8 s (bands at 10 k-points) on 4 vCPUs, summing to 20 s.", "Our DFT code, r²SCAN+rVV10+SOC single point with band energies (6 atoms, 128 k-points, bands at 10 k-points): 15 s on 4 vCPUs (Intel Xeon).", "Together these used 6.7 vCPU-minutes."]}}